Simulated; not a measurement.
{"material": "amorphous Ti₄₂Te₅₈ oxide", "nominal_atomic_percent": {"O": 66.67, "Te": 19.33, "Ti": 14.0}, "how_its_cells_were_made": "The learned potential PET-MAD-S 1.6 cooled 6 melts of about 100 atoms (starting temperature 2900 to 3200 K) at 64 to 71 K/ps, with its pressure corrected to DFT's, to 45% of their starting temperature, and then to 300 K in a few ps. VASP, in r²SCAN+rVV10 without spin, then relaxed each glass's atoms and volume at 0 K. Springs kept the hot anions from pairing. So fast a quench leaves more disorder than a real glass has, and the composition may really crystallise or unmix.", "cell": "Number 5 of 6. One cell's values scatter about the glass's.", "atoms_in_the_cell": {"O": 66, "Te": 19, "Ti": 14}, "structure": {"method": "A learned potential's quench, last relaxed in r²SCAN+rVV10 by our DFT code.", "cubic_cell_side_angstrom": 11.2, "positions_angstrom": {"O": [[4.44, 9.36, 5.84], [5.13, 1.83, 4.54], [6.1, 3.88, 9.05], [0.45, 1.12, 5.75], [10.71, 10.06, 10.31], [1.39, 1.91, 3.22], [8.94, 4.36, 3.97], [8.38, 10.26, 9.18], [2.82, 0.12, 6.51], [0.01, 8.38, 3.11], [10.38, 10.81, 2.24], [6.15, 0.35, 9.75], [2.61, 8.15, 6.84], [10.48, 0.99, 8.1], [5.74, 6.5, 8.94], [8.89, 11.15, 6.39], [11.13, 5.61, 3.15], [3.87, 3.16, 2.55], [1.3, 9.8, 0.96], [8.3, 5.4, 10.23], [7.59, 2.61, 5.56], [7.13, 1.41, 2.73], [8.2, 10.98, 0.73], [5.39, 9.75, 3.4], [0.76, 0.99, 10.49], [10.32, 8.83, 7.8], [1.47, 8.44, 9.65], [2.99, 2.74, 5.32], [0.89, 6.65, 7.68], [8.64, 8.68, 5.73], [1.45, 6.64, 4.93], [2.88, 6.15, 10.24], [2.97, 11.0, 3.94], [1.26, 10.53, 8.34], [8.3, 7.27, 8.33], [4.62, 6.82, 4.36], [6.54, 9.11, 7.57], [0.94, 7.19, 0.98], [6.69, 7.16, 2.84], [9.58, 2.26, 1.45], [5.39, 10.49, 0.56], [8.12, 2.73, 10.58], [6.8, 8.38, 10.76], [4.72, 0.83, 2.53], [10.71, 3.82, 10.71], [3.59, 4.0, 7.75], [2.76, 5.98, 2.49], [0.85, 9.57, 5.9], [3.03, 1.57, 0.53], [2.0, 3.36, 9.87], [3.26, 10.66, 10.14], [2.68, 8.59, 3.66], [5.7, 2.31, 0.33], [6.48, 3.94, 2.96], [5.42, 4.29, 5.67], [8.04, 10.57, 3.71], [9.79, 1.41, 4.03], [10.04, 6.02, 5.95], [1.12, 4.41, 6.55], [7.28, 5.98, 5.19], [5.48, 5.99, 0.34], [4.36, 7.92, 1.6], [4.44, 2.0, 9.36], [9.95, 3.24, 6.67], [6.35, 11.19, 5.74], [7.72, 1.82, 8.19]], "Te": [[1.4, 1.03, 7.44], [6.33, 7.59, 4.63], [10.71, 4.89, 7.34], [3.95, 3.86, 9.58], [9.74, 0.38, 9.77], [7.38, 5.55, 8.61], [0.07, 2.49, 4.43], [1.12, 6.67, 10.38], [4.76, 6.16, 2.37], [2.4, 6.23, 6.48], [4.63, 2.73, 6.3], [9.5, 10.17, 4.9], [9.1, 3.94, 0.43], [10.75, 9.14, 1.44], [5.12, 7.51, 10.53], [5.3, 10.42, 7.11], [1.37, 2.5, 0.25], [3.71, 9.74, 2.46], [9.56, 6.11, 4.08]], "Ti": [[4.45, 0.65, 10.88], [8.88, 0.8, 2.24], [6.16, 0.23, 3.88], [6.97, 10.24, 10.85], [5.57, 2.52, 2.12], [1.38, 6.91, 3.09], [0.87, 8.77, 7.6], [2.6, 9.71, 5.35], [8.47, 8.91, 7.7], [6.62, 2.23, 9.68], [1.5, 10.27, 10.36], [7.08, 4.12, 4.63], [3.31, 1.8, 3.62], [8.72, 1.81, 6.74]]}}, "density": {"method": "The volume that VASP's r²SCAN+rVV10 gave after the learned potential's quench.", "known_error": "It was 4% from the measured density (root mean square) in 45 oxide glasses and dense films.", "g_per_cm3": 4.91}, "thermal_conductivity": {"method": "Calculated by the harmonic theory of Allen and Feldman, in r²SCAN+rVV10 without spin, by our plane-wave PAW DFT code. That relaxed the cell's atoms again at its volume, to 0.003 eV/Å, and found its force constants by perturbation theory, at 500 eV and Γ. They were interpolated to 4×4×4 wavevectors, with the long-ranged forces of the Born charges. A mode's diffusivity sums its couplings to the others by the heat flux, and we gave that sum's delta function a Gaussian's standard deviation of 1.1 meV, which is four spacings of the lower half of the modes. The modes have Bose–Einstein statistics, and the structure is frozen at every temperature. Anharmonicity, the long free paths of sound waves, any electrons' heat and a film's interfaces are left out.", "known_error": "It usually reads low, and it failed its check on films. For about 55 bulk oxide glasses at room temperature, it gave a median 0.8 of the measured value, and 0.65 to 1.1 for eight in ten. About a quarter of those were measured as diffusivities, which we multiplied by our own heat capacities. For 19 oxide and nitride films the median was 0.8 too, but that range was 0.5 to 1.6, and it predicted the changes between one laboratory's films no better than assuming none. In–Zn and In–Ga–Zn oxides read 0.45 to 0.75, and no oxide of Hf or Zr could be checked. Other temperatures are nearly unchecked, and the cold values can be much lower still, as Si₃N₄'s was at 100 K.", "at_300_k_w_per_m_k": 0.669, "along_x_y_and_z_at_300_k_w_per_m_k": [0.782, 0.612, 0.613], "by_temperature_w_per_m_k": {"100 K": 0.343, "150 K": 0.467, "200 K": 0.557, "250 K": 0.622, "300 K": 0.669, "400 K": 0.729, "500 K": 0.763, "600 K": 0.784}}, "dielectric_response": {"method": "Perturbation theory in r²SCAN+rVV10 by our DFT code, on a shifted 2×2×2 mesh, with the ions' part from the harmonic modes at Γ. One soft mode can dominate that part in a cell.", "known_error": "These weren't themselves checked against measurements. In 356 oxide cells both constants were a median 2% above those of a method in VASP, whose static constant erred by about 25% against measured oxides. That one was 1.6 to 1.8 times too high for five of nine films with much La or Zr, and only 0.4 to 0.6 of the four highest measured constants, those of Nb₂O₅, SrTa₂O₆, LaLuO₃ and a bismuth borate.", "electronic_dielectric_constant": 4.82, "static_dielectric_constant": 19.4, "mean_born_charges_e": {"O": -2.35, "Te": 4.35, "Ti": 5.2}}, "run_times": ["r²SCAN+rVV10 relaxation, perturbation theory with a field and Allen–Feldman sums in our DFT code (99 atoms): 718 s on 16 vCPUs (AMD EPYC)."]}